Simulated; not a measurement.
{"formula": "YNb2O5N", "space_group": "P1", "property": "relaxed structure and formation energy", "method": {"name": "r²SCAN", "program": "dft", "known_error": "On oxides and halides in our tests, it missed measured formation enthalpies by 0.07 eV per atom and volumes by 1% on average. Its competing phases and elements may have used any of our builds. Put on one zero, their energies agreed within 0.13 meV per atom in nine of ten, but about one magnetic run in fifty ended in another state."}, "notes": ["A learned potential took the relaxation's first steps, and DFT finished it. No distortion of lower symmetry was looked for, except any that an order of spins or orbitals brings, so the crystal may be unstable against one.", "The hull is built from a list of measured and predicted phases of these elements, in the same method. Most of those were relaxed by a learned potential and then loosely by DFT, which in a few left the potential's cell as it was.", "In our tests the cohesive energies of 22 transition metals missed by 0.4 eV per atom on average, and a compound carries its elements' errors in proportion.", "A label such as Y1 counts that element's sites, in the structure's order.", "The formation energy is relative to hcp Y (ferromagnetic in r²SCAN, unlike the real metal; the moments lower that metal by about 40 meV per Y atom), bcc Nb, O₂ molecules and N₂ molecules.", "In a wide-gap oxide of Ti, V, Nb, Ta, Mo or W, the gap in r²SCAN is typically 0 to 15% below the measured edge of absorption, by our tests."], "values": {"formation_energy_eV_per_atom": -2.898, "energy_above_hull_meV_per_atom": 73, "cohesive_energy_eV_per_atom": 6.9, "band_gap_eV": 3.03, "gap_is_direct": true, "least_direct_gap_eV": 3.03, "density_g_per_cm3": 5.53, "volume_Å3_per_atom": 12.31, "magnetic_order": "none", "dimensions_of_bonding": 3, "is_polar": true, "nearest_neighbours_Å": {"Nb–N": 1.76, "Nb–O": 1.82, "Y–O": 2.29}, "neighbours": {"Y1": "6 O at 2.29 to 2.65 Å and 2 N at 2.33 Å", "Y2 and Y3": "7 O at 2.29 to 2.62 Å and 1 N at 2.35 to 2.38 Å", "Y4": "6 O at 2.30 to 2.62 Å and 2 N at 2.37 and 2.57 Å", "Nb1 and Nb5": "6 O at 1.82 to 2.25 Å [NbO₆ octahedron, uneven bonds, angles 73 to 107°]", "Nb2 and Nb6": "1 N at 1.76 Å and 5 O (4 at 1.97 to 2.13 and 1 at 2.53 to 2.55 Å) [NbNO₅ octahedron, uneven bonds, angles 67 to 107°]", "Nb3": "5 O at 1.84 to 2.30 Å and 1 N at 1.97 Å [NbO₅N octahedron, uneven bonds, angles 70 to 103°]", "Nb4": "5 O at 1.85 to 2.38 Å and 1 N at 1.85 Å [NbO₅N octahedron, uneven bonds, angles 72 to 106°]", "Nb7": "5 O at 1.87 to 2.15 Å and 1 N at 2.23 Å [NbO₅N octahedron, uneven bonds, angles 73 to 105°]", "Nb8": "4 O at 1.84 to 2.28 Å and 2 N at 1.95 and 2.15 Å [NbO₄N₂ octahedron, uneven bonds, angles 73 to 104°]", "O1": "3 Nb (1 at 1.89, 1 at 2.24 and 1 at 2.28 Å)", "O2, O7, O8, O13, O17 and O18": "1 Nb at 1.82 to 1.87 Å and 2 Y at 2.29 to 2.41 Å", "O3, O4, O5 and O15": "2 Nb at 1.96 to 2.17 Å and 2 Y (1 at 2.29 to 2.34 and 1 at 2.58 to 2.65 Å)", "O6, O14 and O16": "2 Nb at 1.96 to 2.15 Å and 2 Y at 2.31 to 2.62 Å", "O9 and O19": "3 Nb (2 at 1.91 to 2.04 and 1 at 2.53 to 2.55 Å, the nearest two 139 to 140° apart)", "O10 and O20": "3 Nb at 1.97 to 2.25 Å", "O11 and O12": "3 Nb (2 at 1.92 to 2.07 and 1 at 2.30 to 2.38 Å, the nearest two 132 to 136° apart)", "N1": "3 Nb (1 at 1.95, 1 at 1.97 and 1 at 2.23 Å, the nearest two 132° apart)", "N2 and N3": "1 Nb at 1.76 Å and 2 Y at 2.33 to 2.38 Å", "N4": "2 Nb at 1.85 and 2.15 Å and 2 Y at 2.33 and 2.57 Å"}, "shortest_distances_of_other_pairs_Å": {"Nb–Nb": 3.28, "Y–Nb": 3.32, "Y–Y": 3.7}, "lowest_mixture_of_other_formulas": [{"formula": "YNbO4", "space_group": "C2/c", "share_of_atoms": 0.667, "formation_energy_eV_per_atom": -3.463, "structure_is_from": "the Materials Project"}, {"formula": "NbON", "space_group": "P2_1/c", "share_of_atoms": 0.333, "formation_energy_eV_per_atom": -1.989, "structure_is_from": "the Materials Project"}], "energy_above_that_mixture_meV_per_atom": 73}, "structure": {"cell": {"a": 5.256, "b": 5.665, "c": 14.885, "alpha": 89.91, "beta": 89.88, "gamma": 89.83}, "sites": [["Y", "1a", 0, 0, 0], ["Y", "1a", -0.001, 0.5073, 0.5017], ["Y", "1a", 0.5047, 0.0423, 0.5002], ["Y", "1a", 0.5088, 0.5326, 0.9981], ["Nb", "1a", 0.0594, 0.4529, 0.1659], ["Nb", "1a", 0.0737, 0.972, 0.3374], ["Nb", "1a", 0.4249, 0.5904, 0.6688], ["Nb", "1a", 0.4547, 0.0856, 0.8395], ["Nb", "1a", 0.5574, 0.5864, 0.3335], ["Nb", "1a", 0.5743, 0.0674, 0.1626], ["Nb", "1a", 0.9408, 0.9574, 0.6675], ["Nb", "1a", 0.9404, 0.4592, 0.8304], ["O", "1a", 0.1063, 0.1428, 0.7552], ["O", "1a", 0.1683, 0.6713, 0.0847], ["O", "1a", 0.2166, 0.8446, 0.5881], ["O", "1a", 0.2253, 0.3347, 0.9041], ["O", "1a", 0.2815, 0.7092, 0.4088], ["O", "1a", 0.2805, 0.2056, 0.0934], ["O", "1a", 0.3311, 0.8549, 0.9157], ["O", "1a", 0.3353, 0.3671, 0.5851], ["O", "1a", 0.3761, 0.4159, 0.2431], ["O", "1a", 0.399, 0.9024, 0.2619], ["O", "1a", 0.6096, 0.9091, 0.7388], ["O", "1a", 0.6137, 0.4108, 0.7555], ["O", "1a", 0.6674, 0.3666, 0.4146], ["O", "1a", 0.7106, 0.7212, 0.5899], ["O", "1a", 0.777, 0.8339, 0.4049], ["O", "1a", 0.7846, 0.3278, 0.0911], ["O", "1a", 0.8345, 0.1864, 0.5855], ["O", "1a", 0.8349, 0.682, 0.9123], ["O", "1a", 0.8752, 0.6218, 0.2563], ["O", "1a", 0.8992, 0.1357, 0.2378], ["N", "1a", 0.1066, 0.643, 0.7361], ["N", "1a", 0.1673, 0.1919, 0.4142], ["N", "1a", 0.6697, 0.8464, 0.0862], ["N", "1a", 0.7238, 0.2044, 0.9054]], "relaxed_in": "r²SCAN", "before_relaxation": {"source": "a calculated one from the Alexandria database", "space_group": "P1", "cell": {"a": 5.317, "b": 5.766, "c": 15.048, "alpha": 90, "beta": 89.85, "gamma": 89.71}, "sites": [["Y", "1a", 0, 0, 0], ["Y", "1a", 0.0004, 0.5077, 0.5013], ["Y", "1a", 0.5059, 0.0454, 0.4996], ["Y", "1a", 0.5129, 0.5363, 0.9971], ["Nb", "1a", 0.0595, 0.4531, 0.165], ["Nb", "1a", 0.073, 0.9736, 0.3369], ["Nb", "1a", 0.4274, 0.5942, 0.6679], ["Nb", "1a", 0.4591, 0.0901, 0.8398], ["Nb", "1a", 0.557, 0.5884, 0.3329], ["Nb", "1a", 0.5739, 0.0681, 0.1621], ["Nb", "1a", 0.9427, 0.961, 0.6668], ["Nb", "1a", 0.944, 0.4628, 0.8292], ["O", "1a", 0.1077, 0.1457, 0.7544], ["O", "1a", 0.1695, 0.67, 0.0829], ["O", "1a", 0.221, 0.8484, 0.5873], ["O", "1a", 0.2332, 0.3422, 0.9025], ["O", "1a", 0.2772, 0.7093, 0.4079], ["O", "1a", 0.2781, 0.2031, 0.093], ["O", "1a", 0.3344, 0.8609, 0.9166], ["O", "1a", 0.3363, 0.3704, 0.584], ["O", "1a", 0.3743, 0.4176, 0.2429], ["O", "1a", 0.3983, 0.9045, 0.2612], ["O", "1a", 0.6118, 0.9139, 0.7382], ["O", "1a", 0.6172, 0.4165, 0.7548], ["O", "1a", 0.6677, 0.3699, 0.4148], ["O", "1a", 0.7143, 0.7234, 0.5889], ["O", "1a", 0.7737, 0.8384, 0.4038], ["O", "1a", 0.7819, 0.3286, 0.0903], ["O", "1a", 0.8355, 0.1885, 0.5839], ["O", "1a", 0.8376, 0.6842, 0.9123], ["O", "1a", 0.8732, 0.6219, 0.2549], ["O", "1a", 0.8986, 0.1359, 0.2373], ["N", "1a", 0.109, 0.646, 0.7354], ["N", "1a", 0.1673, 0.1928, 0.4147], ["N", "1a", 0.6708, 0.8471, 0.0849], ["N", "1a", 0.7315, 0.206, 0.9048]]}}, "notes_on_the_results": {"notes": ["Through their 6 O and 2 N, Y1 and Y4 each share edges with 4 Y and 4 Nb, and corners with 4 Nb. Through their 7 O and 1 N, Y2 and Y3 each share edges with 4 Y and 4 Nb, and corners with 4 Nb. Through its 4 to 6 O and 0 to 2 N, each Nb shares edges with 2 Y and 2 Nb, and corners with 2 Y and 4 Nb (Nb–O/N–Nb 121 to 140°).", "Another structure of this formula, one from the Materials Project in space group P1 too but with its atoms arranged differently, lies 15 meV per atom below the crystal. That structure has a formation energy of −2.913 eV per atom and 12.3 Å³ per atom, and is listed with 36 atoms in its primitive cell. On its own mesh of k-points, that structure's gap is 2.8 eV in r²SCAN.", "No moments survive from a start with parallel spins.", "The band gap is direct, at the zone-boundary point k = (0, 0, 0.5). The conduction bands are as low at a point near k = (−0.06, 0.27, 0.17), to within 0.01 eV. Here k is in the reciprocal axes of the conventional cell."]}, "run_times": {"relaxation_and_ground_state": ["The learned potential PET-MAD, first guess at the structure, which DFT may not use (36 atoms): 17 s on 4 vCPUs (Intel Xeon).", "r²SCAN single point, 2 runs (36 atoms): 25 s (24 k-points, spin-polarised) and 35 s (100 k-points) on 16 vCPUs (AMD EPYC).", "r²SCAN relaxation (36 atoms, 24 k-points, 8 steps): 29 s on 16 vCPUs (Intel Xeon).", "r²SCAN single point with band energies, 2 runs (36 atoms, 24 k-points): 17 s (bands at 29 k-points) and 68 s (bands at 82 k-points) on 16 vCPUs.", "Together these used 48 vCPU-minutes."]}}